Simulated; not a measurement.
{"formula": "CuP2", "space_group": "P2_1/c", "property": "each d shell's own U and V, and the gap and moments with them", "method": {"name": "linear response for U and V in r²SCAN, starting from the crystal as relaxed in r²SCAN", "program": "dft", "settings": {"element": "Cu"}, "run_in": "r²SCAN+U+V", "as_run": ["Linear response in the DFT code, in r²SCAN, gives this crystal no U. Cu has a full d shell, with every orbital at least 96% filled, and a full shell barely responds to a shift of its levels, so that a U from it would mean nothing."], "in_general": "U, the repulsion within a d shell, and V, that with the ligands' p shells, come from their occupations' response to shifted levels, self-consistently in r²SCAN, on the ground state's structure and magnetic order. A U belongs to its functional and orbitals, here the 2+ ions'. Gaps missed measured ones by 0.4 eV on average in chlorides, bromides and chalcogenides, and 1 in oxides. MnF₂'s is over 3 eV too narrow. The DFT code calculates the states, their responses and each U and V. Our own scripts take means, gaps and orbitals' shares from its outputs, and the middle of any V that it gives only as a range."}, "structure": {"cell": {"a": 5.769, "b": 4.793, "c": 7.506, "beta": 112.53}, "sites": [["Cu", "4e", 0.1459, 0.0398, 0.42], ["P", "4e", 0.2448, 0.7202, 0.6996], ["P", "4e", 0.4072, 0.1164, 0.0807]], "relaxed_in": "r²SCAN", "starting_structure": "a measured one from the Crystallography Open Database"}, "values": {"mean_U_by_linear_response_in_r²SCAN_in_eV": null, "mean_V_to_the_ligands_by_linear_response_in_r²SCAN_in_eV": null, "band_gap_by_r²SCAN+U+V_in_eV": null, "band_gap_by_r²SCAN+U_with_its_own_U_and_no_V_in_eV": null, "largest_moment_of_an_atom_by_r²SCAN+U+V_in_μB": null}, "notes_on_the_results": {"notes": ["Linear response in the DFT code, in r²SCAN, gives this crystal no U. Cu has a full d shell, with every orbital at least 96% filled, and a full shell barely responds to a shift of its levels, so that a U from it would mean nothing."]}, "run_times": {"this_calculation": ["r²SCAN+U+V ground state (12 atoms, 8 k-points): 2 s on 16 vCPUs (AMD EPYC)."]}}